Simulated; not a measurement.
{"formula": "CaLa2Cu", "space_group": "P4mm", "property": "magnetic ground state among collinear orders", "method": {"name": "r²SCAN", "program": "dft", "known_error": "On metals with no moment on V to Ni or in an f shell in our tests, it told rightly whether a magnet has a net moment or is an antiferromagnet in 4 of 7, gave moments to 7 of 18 that have no magnetic order, and made weak magnets' moments several times too large. Its competing phases and elements may have used any of our builds. Put on one zero, their energies agreed within 0.13 meV per atom in nine of ten, but about one magnetic run in fifty ended in another state."}, "notes": ["The moments are spins alone, and a site's is that within a sphere whose radius is about 0.4 of its atom's shortest bond.", "A label such as La1 counts that element's sites, in the structure's order."], "caution": "Some of these results are doubtful; see the notes after them.", "values": {"magnetic_order": "ferromagnetic", "kind_of_order_is_decided_in_this_method": false, "net_moment_μB_per_formula_unit": 0.6, "magnetisation_T": 0.056, "site_moments_μB": {"La1": 0.12, "La2": 0.25}, "spin_polarisation_at_fermi_level_percent": -8, "list_of_orders": [{"order": "parallel spins", "energy_meV_per_magnetic_atom": 0}, {"order": "spins opposed in all of the La2–La2 pairs at 9.32 Å", "energy_meV_per_magnetic_atom": 2.2}, {"order": "no moments", "energy_meV_per_magnetic_atom": 13.3}]}, "structure": {"cell": {"a": 3.649, "c": 9.323}, "sites": [["Ca", "1a", 0, 0, 0], ["La", "1a", 0, 0, 0.376], ["La", "1b", 0.5, 0.5, 0.6617], ["Cu", "1b", 0.5, 0.5, 0.1936]], "relaxed_in": "r²SCAN", "starting_structure": "a calculated one from the Alexandria database"}, "ground_state": {"method": "r²SCAN", "program": "dft", "energy_above_hull_meV_per_atom": 77}, "notes_on_the_results": {"notes": ["By their coarse meshes of k-points, the list's energies can be several meV off.", "The polarisation is averaged over about 0.1 eV, and is negative since it favours the minority spin.", "The magnetic order is undecided, since the lowest states are too close to rank with confidence. One of them has opposed spins and no net moment, and the values are for another. DFT often gives a metal weak moments that the real one lacks, so this one's may not be real.", "No state is clearly lower than this one, of those found from eight collinear starts. The list's distances and energies, per magnetic atom, are from rougher runs with fewer k-points, on the structure relaxed from parallel spins. With the full k-points, and relaxed only where that promised a gain, the best other state lies 2.9 meV per magnetic atom higher. One rougher run, whose opposed spins are slight within the atomic spheres, ended 1.7 meV per magnetic atom below parallel spins, and isn't counted among the other states. The atoms that count as magnetic here are half of the La."]}}